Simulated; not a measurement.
{"formula": "Li3CuB3O7", "space_group": "P-1", "property": "magnetic ground state among collinear orders", "method": {"name": "r²SCAN+U (U = 3 eV on Cu)", "program": "dft", "known_error": "It can choose the wrong order, or give one to a crystal that really has none, and on three antiferromagnets of divalent Cu in our tests, r²SCAN with a U made the strongest coupling 1.3 to 1.9 times the measured one. Its competing phases and elements may have used any of our builds. Put on one zero, their energies agreed within 0.13 meV per atom in nine of ten, but about one magnetic run in fifty ended in another state."}, "notes": ["The moments are spins alone, and a site's is that within a sphere whose radius is about 0.4 of its atom's shortest bond.", "A label such as O3 counts that element's sites, in the structure's order.", "In our tests on ten oxides and oxychlorides of divalent Cu, the gap in r²SCAN with a U missed measured ones by 0.4 eV on average, and was from 1.0 too narrow to 0.4 too wide."], "caution": "Some of these results are doubtful; see the notes after them.", "structure": {"cell": {"a": 3.284, "b": 8.759, "c": 9.455, "alpha": 84.47, "beta": 88.41, "gamma": 85.16}, "sites": [["Li", "2i", 0.0136, 0.0906, 0.1385], ["Li", "2i", 0.0318, 0.7464, 0.4566], ["Li", "2i", 0.4862, 0.9729, 0.3673], ["Cu", "2i", 0.3996, 0.3392, 0.037], ["B", "2i", 0.0553, 0.2098, 0.8034], ["B", "2i", 0.2314, 0.4869, 0.7513], ["B", "2i", 0.4457, 0.7473, 0.6634], ["O", "2i", 0.0245, 0.9069, 0.2718], ["O", "2i", 0.092, 0.3522, 0.7148], ["O", "2i", 0.0983, 0.1976, 0.9466], ["O", "2i", 0.2645, 0.6074, 0.6476], ["O", "2i", 0.3321, 0.5007, 0.8857], ["O", "2i", 0.4802, 0.2022, 0.2078], ["O", "2i", 0.4878, 0.1673, 0.4597]], "relaxed_in": "r²SCAN+U (U = 3 eV on Cu)", "starting_structure": "a calculated one from the Materials Project"}, "values": {"magnetic_order": "antiferromagnetic", "kind_of_order_is_decided_in_this_method": true, "net_moment_μB_per_formula_unit": 0.0, "site_moments_μB": {"Cu": [0.71, -0.71], "O3": [0.05, -0.05], "O6": [0.05, -0.05]}, "list_of_orders": [{"order": "the ground state's order (spins opposed in all of the Cu–Cu pairs at 2.94 Å, all at 3.28 Å, none at 6.05 Å and all at 9.45 Å)", "energy_meV_per_magnetic_atom": -14.1}, {"order": "spins opposed in all of the Cu–Cu pairs at 2.94 Å, all at 3.28 Å, none at 6.05 Å and none at 9.45 Å", "energy_meV_per_magnetic_atom": -14.1}, {"order": "spins opposed in all of the Cu–Cu pairs at 2.94 Å, all at 3.28 Å, all at 6.05 Å and none at 9.45 Å", "energy_meV_per_magnetic_atom": -14.1}, {"order": "spins opposed in all of the Cu–Cu pairs at 2.94 Å, all at 3.28 Å, all at 6.05 Å and all at 9.45 Å", "energy_meV_per_magnetic_atom": -14.1}, {"order": "parallel spins", "energy_meV_per_magnetic_atom": 0}]}, "ground_state": {"method": "r²SCAN+U", "program": "dft", "energy_above_hull_meV_per_atom": 24}, "notes_on_the_results": {"notes": ["By their coarse meshes of k-points, the list's energies can be several meV off.", "Spins are opposed in all of the Cu–Cu pairs at 2.96 Å and in all at 3.28 Å. The spins form (111) layers 1.4 to 1.7 Å apart, two up and two down.", "This is the lowest state found from 18 collinear starts. The list's distances and energies, per Cu, are from rougher runs with fewer k-points, on the structure relaxed from parallel spins. With the two compared states relaxed and with the full k-points, this state lies 15.4 meV per Cu below parallel spins. The list leaves out further states, from −13.9 up.", "The electrons with a U may settle in several states, and this is the lowest that a search found in this cell."]}}